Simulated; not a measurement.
{"material": "amorphous Si₇₈Ca₂₂ oxynitride with 65% N", "family": "silicate glasses and oxynitrides", "design": {"base": "Si", "second": "Ca", "second_percent": 22, "third": null, "third_percent": 0, "fourth": null, "fourth_percent": 0, "nitrogen": 65}, "nominal_atomic_percent": {"Ca": 9.39, "N": 37.26, "O": 20.06, "Si": 33.29}, "method": "The learned potential PET-MAD-S 1.6 cooled 6 melts of about 101 atoms (starting temperature 3600 to 3800 K) at 79 to 84 K/ps, with its pressure corrected to DFT's, to 45% of their starting temperature, and then to 300 K in a few ps. r²SCAN+rVV10 then relaxed each glass's atoms and volume at 0 K. Springs kept the hot anions from pairing. So fast a quench leaves more disorder than a real glass has, and the composition may really crystallise or unmix. VASP then calculated the cells in r²SCAN+rVV10 at one k-point, without spin. A cell counts as relaxed if no force is over 0.15 eV/Å. A learned potential proposes how the ions follow a strain or a field, and directions in which it slides are pinned. That can leave one cell's modulus a fifth too high. The moduli are Voigt's averages, an upper bound. Neighbours are counted within 1.32 times the cation's usual distance to its three nearest anions, and their means are over the cations. The mean bond length averages each kind of bond's median. The formation energy is from the elements' crystals and molecules, whose runs had their own cutoff and k-meshes, with no correction. The electrons' responses are plain r²SCAN's. The spectrum is of independent electrons on a finer mesh, with the empty bands raised by HSE06's shift. Tauc's line is fitted where α is 30,000 to 200,000 per cm, and no gap is given where it ends well below the cells' lowest transitions. The index is at 633 nm, from ε∞ in a finite field, with that spectrum's dispersion.", "check_against_measurements": {"summary": "Against measurements on dense films and bulk glasses of oxides and oxynitrides, this method's mean error, and its root-mean-square error in a change, were: density 1% low and 5% (45 cases); Young's modulus 18% low and 21% (29 cases); index 1% high and 3% (34 cases); dielectric constant κ 3% low and 37% (76 cases); Tauc gap 13% low and 23% (31 cases, and 1 with no value). Over amorphous materials of all sorts, they were 1% high and 2% for 50 bond lengths, and 1% high and 13% for 53 coordination numbers. No formation energy or thermal conductivity was compared.", "properties": {"density": {"bar": "met", "least_change_taken_as_resolved": "12%"}, "Young's modulus": {"bar": "missed, with an error in a change of 21% (23% among films), against a bar of 11% and 64% for predicting no change", "least_change_taken_as_resolved": "26%"}, "refractive index": {"bar": "missed, with an error in a change of 4.1% among films, against a bar of 3.5% and 19% for predicting no change", "least_change_taken_as_resolved": "7%"}, "dielectric constant κ": {"bar": "missed, with an error in a change of 37% (45% among films), against a bar of 15% and 90% for predicting no change", "least_change_taken_as_resolved": "45%"}, "Tauc gap": {"bar": "missed, with an error in a change of 23%, against a bar of 9% and 39% for predicting no change", "least_change_taken_as_resolved": "26%"}, "mean bond length": {"bar": "missed, with an error in a change of 2.7% among films, against a bar of 2% and 22% for predicting no change", "least_change_taken_as_resolved": "4%"}, "mean coordination number": {"bar": "missed, with an error in a change of 13% (15% among films), against a bar of 10% and 69% for predicting no change", "least_change_taken_as_resolved": "17%"}}}, "density_g_per_cm3": {"mean": 2.881, "standard_error": 0.031, "cells": 6}, "youngs_modulus_gpa": {"mean": 139.988, "standard_error": 5.787, "cells": 6}, "refractive_index": {"mean": 1.89, "standard_error": 0.008, "cells": 4}, "static_dielectric_constant": {"mean": 9.548, "standard_error": 0.556, "cells": 4}, "tauc_gap_ev": {"mean": 4.717, "standard_error": 0.101, "cells": 4}, "mean_coordination": {"mean": 4.436, "standard_error": 0.06, "cells": 6}, "mean_bond_length_angstrom": {"mean": 1.946, "standard_error": 0.013, "cells": 6}, "formation_energy_ev_per_atom": {"mean": -1.803, "standard_error": 0.011, "cells": 6}, "reuss_lower_bound_on_youngs_modulus_gpa": 130.128, "neighbours": {"Ca": {"N": {"number": 3.579, "median_distance_angstrom": 2.54}, "O": {"number": 2.491, "median_distance_angstrom": 2.436}}, "N": {"Ca": {"number": 0.903, "median_distance_angstrom": 2.54}, "Si": {"number": 2.588, "median_distance_angstrom": 1.73}}, "O": {"Ca": {"number": 1.164, "median_distance_angstrom": 2.436}, "Si": {"number": 1.787, "median_distance_angstrom": 1.652}}, "Si": {"N": {"number": 2.896, "median_distance_angstrom": 1.73}, "O": {"number": 1.079, "median_distance_angstrom": 1.652}}}, "spectrum": {"note": "Near and below the gap it includes the defect states that so fast a quench leaves.", "photon_energy_ev": [3.7, 4.2, 4.7, 5.2, 5.7, 6.2, 6.7, 7.2, 7.7], "epsilon_2": [0.0, 0.003, 0.032, 0.146, 0.425, 0.836, 1.497, 2.095, 2.673]}, "notes_on_the_results": {"remarks": ["HSE06's highest filled and lowest empty levels at Γ, which may be a defect's, lie 3.83, 4.43, 3.89, 4.12 eV apart in the cells. It puts the six levels on each side of the gap 0.94 eV further apart, on average, than r²SCAN does.", "Tauc's line is fitted to the cells' mean r²SCAN spectrum of independent electrons, raised by that much, where α is 30,000 to 200,000 cm⁻¹. α first reaches 10,000 cm⁻¹ at 5.00 eV and 100,000 cm⁻¹ at 6.10 eV.", "The cells' own indices are 1.906, 1.873, 1.882, 1.899, and those cells' mean density is 2.919 g/cm³."]}, "run_times": ["melt and quench on the learned potential PET-MAD-S 1.6 (with VASP's single points, to correct its pressure), 6 runs (96 to 103 atoms): 5,459 to 11,321 s each on 4 vCPUs (AMD EPYC).", "r²SCAN+rVV10 relaxation in VASP, 6 runs (96 to 103 atoms): 210 to 509 s each on 16 vCPUs (AMD EPYC, Intel Xeon).", "r²SCAN response to a field in VASP, 4 runs (96 to 103 atoms): 628 to 2,612 s each on 16 vCPUs (AMD EPYC, Intel Xeon).", "r²SCAN+rVV10 force constants in VASP, 4 runs (96 to 103 atoms): 321 to 464 s each on 16 vCPUs (AMD EPYC, Intel Xeon).", "r²SCAN+rVV10 elastic constants in VASP, 6 runs (96 to 103 atoms): 476 to 1,169 s each on 16 vCPUs (AMD EPYC, Intel Xeon).", "HSE06 levels in VASP, 4 runs (96 to 103 atoms): 105 to 141 s each on 16 vCPUs (AMD EPYC, Intel Xeon).", "r²SCAN optical spectrum in VASP, 4 runs (96 to 103 atoms): 351 to 578 s each on 16 vCPUs (AMD EPYC, Intel Xeon)."]}